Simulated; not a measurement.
{"formula": "Ca2Pt4CuSb3", "space_group": "P-4m2", "property": "orbital make-up of the electronic states", "method": {"name": "r²SCAN, with Löwdin's projections of the states", "program": "our DFT code", "known_error": "In our tests on 61 crystals, our DFT code and VASP agreed within 0.05 eV on a centre and 1 point on a share nine times in ten, but another choice of orbitals often changes a share by 10 to 60% of itself, and typically moves a centre by 0.1 eV, or by 0.3 for an early metal's d and 0.7 for a metal's p."}, "notes": ["Our DFT code projects the states on free atoms' orbitals, made orthogonal by Löwdin's method, and our own script averages over energy, so counts and shares are approximate.", "A shell's centre is the mean energy of the middle 80% of its filled states, over all its element's atoms, and its marks are the means around their 10% and 90% points. Its count includes its share of the bonds, so a formally empty shell has one too.", "Energies are from the Fermi level, and states are counted down to −12 eV, or −17 for Sb 5s and Sb 5p. A shell may have gaps between its marks, so its centre is a mean and needn't be a level. Weight in a distant band can pull a mark far out, and the centre too.", "Densities of states are of both spins, and are converged to about 5%, except beside narrow peaks and in dips. Those at the Fermi level are averaged over about 0.1 eV, so beside a steep edge they take in its tail.", "The rest of the states lies in shells that aren't named, such as most elements' outer s, or in no orbital, as between the atoms. Most metals' empty p shells aren't projected on, so their neighbours' counts and shares take in part of that weight.", "The empty d shell of Ca is projected on for the shares, and not for the counts.", "The d shell of Ca is wide enough to take in part of the neighbours' states, so its weight at the Fermi level can be too high.", "These states are calculated without spin–orbit coupling, which would split Pt 5d and Sb 5p."], "values": {"filled_shells": {"Pt 5d": {"electrons_per_atom": 9.2, "centre_eV": -3.62, "lower_mark_eV": -5.4, "upper_mark_eV": -1.6}, "Cu 3d": {"electrons_per_atom": 9.8, "centre_eV": -2.37, "lower_mark_eV": -3.9, "upper_mark_eV": -1.4}, "Sb 5s": {"electrons_per_atom": 1.6, "centre_eV": -10.39, "lower_mark_eV": -11.5, "upper_mark_eV": -3.8}, "Sb 5p": {"electrons_per_atom": 3.7, "centre_eV": -4.14, "lower_mark_eV": -6.4, "upper_mark_eV": -0.7}}, "states_at_the_fermi_level_per_eV_per_atom": 0.39, "mean_states_per_eV_per_atom_in_ranges_from_the_fermi_level": {"−1.5 to 0 eV": 0.54, "−0.3 to 0 eV": 0.39, "0 to 0.3 eV": 0.38, "0 to 1.5 eV": 0.34}, "shares_at_the_fermi_level_percent": {"Pt 5d": 33, "Sb 5p": 31, "Ca 3d": 14, "Sb 5s": 3, "Cu 3d": 3, "the rest": 15}, "states_at_the_fermi_level_per_eV_per_atom_of_its_element": {"Ca 3d": 0.28, "Pt 5d": 0.32, "Cu 3d": 0.12, "Sb 5s": 0.041, "Sb 5p": 0.41}}, "structure": {"cell": {"a": 4.489, "c": 10.534}, "sites": [["Ca", "2g", 0, 0.5, 0.2555], ["Pt", "1a", 0, 0, 0], ["Pt", "1b", 0.5, 0.5, 0], ["Pt", "2g", 0, 0.5, 0.6229], ["Cu", "1c", 0.5, 0.5, 0.5], ["Sb", "1d", 0, 0, 0.5], ["Sb", "2g", 0, 0.5, 0.8651]], "relaxed_in": "r²SCAN", "starting_structure": "a calculated one from the Alexandria database"}, "ground_state": {"method": "r²SCAN", "program": "our DFT code", "energy_above_hull_meV_per_atom": 63, "magnetic_order": "none"}, "notes_on_the_results": {"notes": ["Within 1.5 eV of the Fermi level the density of states, per eV and atom and averaged over about 0.1 eV, is highest (0.71) at −1.20 eV. Within 1.5 eV of the Fermi level it is lowest (0.30) at +1.20 eV."]}, "run_times": {"this_property": ["Our DFT code, r²SCAN single point with density of states, 2 runs (10 atoms, 256 k-points, 1,575-point k-mesh for the density of states): 31 to 33 s each on 16 vCPUs (AMD EPYC).", "Of these, the runs added for the analysis of the shells (methods run: r²SCAN) used 8.3 vCPU-minutes.", "Of these, the runs added for the analysis of the Fermi level (methods run: r²SCAN) used 8.8 vCPU-minutes.", "A calculation may also rest on runs that weren't added for it."]}}